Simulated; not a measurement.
{"formula": "C9H9N5O3", "space_group": "Cc", "property": "band gap", "method": {"name": "HSE06, without phonons or spin–orbit coupling, but for the values that name the coupling", "program": "dft", "known_error": ""}, "notes": ["HSE06's band edges were sought on its k-mesh, at points where the ground state's bands lie at or near their edges, and where its own levels pointed to a narrower gap. So a place that symmetry doesn't fix is usually taken from those bands, and is only rough.", "Coordinates of k are in the reciprocal axes of the conventional cell."], "values": {"band_gap_eV": 3.61, "gap_type": "indirect, but nearly direct", "valence_top_at": "near k = (0.33, 0, 0.33)", "conduction_bottom_at": "zone-boundary point k = (0.5, 0.5, 0)", "least_direct_gap_eV": 3.62, "least_direct_gap_at": "near k = (0.56, 0.01, −0.37)", "band_gap_with_spin_orbit_eV": 3.61}, "structure": {"cell": {"a": 6.706, "b": 20.853, "c": 7.221, "beta": 94.86}, "sites": [["C", "4a", 0, 0.0081, 0], ["C", "4a", 0.0303, 0.3364, 0.6808], ["C", "4a", 0.0664, 0.0548, 0.4909], ["C", "4a", 0.114, 0.3583, 0.1535], ["C", "4a", 0.1459, 0.2562, 0.8475], ["C", "4a", 0.1831, 0.4742, 0.0899], ["C", "4a", 0.2486, 0.4106, 0.0892], ["C", "4a", 0.309, 0.4764, 0.5471], ["C", "4a", 0.4395, 0.3963, 0.0377], ["H", "4a", 0.0264, 0.3781, 0.262], ["H", "4a", 0.0345, 0.4849, 0.1298], ["H", "4a", 0.1914, 0.2991, 0.3506], ["H", "4a", 0.1777, 0.2248, 0.9644], ["H", "4a", 0.2162, 0.0656, 0.4548], ["H", "4a", 0.2651, 0.4266, 0.5522], ["H", "4a", 0.3622, 0.1905, 0.5598], ["H", "4a", 0.4528, 0.1198, 0.1412], ["H", "4a", 0.4912, 0.3471, 0.0419], ["O", "4a", 0.0855, 0.115, 0.9986], ["O", "4a", 0.2262, 0.3055, 0.2206], ["O", "4a", 0.2999, 0.0464, 0.909], ["N", "4a", 0.0409, 0.3119, 0.855], ["N", "4a", 0.1233, 0.2984, 0.5725], ["N", "4a", 0.1365, 0.06, 0.966], ["N", "4a", 0.1971, 0.2475, 0.6784], ["N", "4a", 0.4593, 0.1584, 0.505]], "relaxed_in": "r²SCAN+rVV10", "starting_structure": "a measured one from the Crystallography Open Database"}, "ground_state": {"method": "r²SCAN+rVV10", "program": "dft", "energy_above_hull_meV_per_atom": 399, "band_gap_eV": 2.44, "magnetic_order": "none"}, "notes_on_the_results": {"notes": ["Spin–orbit coupling doesn't change the gap in r²SCAN on this structure, and so is taken not to change HSE06's."]}, "run_times": {"this_property": ["HSE06 single point with band energies (52 atoms, 36 k-points, bands at 4 k-points): 95 s on 32 vCPUs (Intel Xeon).", "r²SCAN single point, 2 runs (52 atoms): 17 s (24 k-points) and 32 s (80 k-points) on 16 vCPUs (Intel Xeon).", "r²SCAN single point with band energies, 3 runs (52 atoms, 24 k-points): from 17 s (bands at 15 k-points) to 49 s (bands at 64 k-points) on 16 vCPUs, summing to 85 s.", "r²SCAN+SOC single point with band energies (52 atoms, 24 k-points, with a search for the band edges over many further k-points): 2.9 min on 16 vCPUs (Intel Xeon).", "Together these used 2.2 vCPU-hours.", "Of these, the runs added for a study of the band edges with spin–orbit coupling (methods run: r²SCAN, r²SCAN+SOC) used 82 vCPU-minutes.", "A calculation may also rest on runs that weren't added for it."]}}